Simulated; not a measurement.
{"formula": "MnFe5Ge3", "space_group": "P-31m", "property": "relaxed structure and formation energy", "method": {"name": "r²SCAN", "program": "dft", "known_error": "On magnetic metals in our tests, it missed measured formation enthalpies by 0.08 eV per atom and volumes by 2% on average. Its competing phases and elements may have used any of our builds. Put on one zero, their energies agreed within 0.13 meV per atom in nine of ten, but about one magnetic run in fifty ended in another state."}, "notes": ["A learned potential took the relaxation's first steps, and DFT finished it. No distortion of lower symmetry was looked for, except any that an order of spins or orbitals brings, so the crystal may be unstable against one.", "The hull is built from a list of measured and predicted phases of these elements, in the same method. Most of those were relaxed by a learned potential and then loosely by DFT, which in a few left the potential's cell as it was.", "In our tests the cohesive energies of 22 transition metals missed by 0.4 eV per atom on average, and a compound carries its elements' errors in proportion.", "The states at the Fermi level are averaged over about 0.1 eV.", "A label such as Mn1 counts that element's sites, in the structure's order.", "The formation energy is relative to antiferromagnetic δ-Mn (lower in r²SCAN than its usual form), ferromagnetic bcc Fe and diamond Ge.", "Our list of phases has no other structure of this formula, so none was compared.", "r²SCAN puts the magnetic metals Cr, Fe and Co too low in energy beside many of their compounds, so one that has been made can seem unstable, most of all where that element is among its competing phases. In our tests, the formation energies of CoSb, Co₂P, Zr₂Co, HfCo₂, FeGe, FeSi and Cr₃Si lay about 0.1 to 0.2 eV per atom above measured ones, but those of Pt's alloys with Cr or Fe (CrPt₃, FePt, FePt₃ and Fe₃Pt) lay about as far below.", "r²SCAN can give a metal moments that are too large, or that the real one lacks, and can choose the wrong order."], "caution": "Some of these results are doubtful; see the notes after them.", "values": {"formation_energy_eV_per_atom": 0.009, "energy_above_hull_meV_per_atom": 106, "cohesive_energy_eV_per_atom": 4.23, "band_gap_eV": 0.0, "states_at_fermi_level_per_eV_per_atom": 0.6, "unenhanced_sommerfeld_coefficient_mJ_per_K2_per_mol_of_atoms": 1.42, "density_g_per_cm3": 8.1, "volume_Å3_per_atom": 12.57, "magnetic_order": "ferrimagnetic", "kind_of_order_is_decided_in_this_method": false, "net_moment_μB_per_formula_unit": 11.29, "dimensions_of_bonding": 3, "is_polar": false, "nearest_neighbours_Å": {"Fe–Ge": 2.38, "Fe–Fe": 2.57, "Mn–Mn": 2.57}, "neighbours": {"Mn1": "2 Mn at 2.57 Å, 6 Fe at 2.61 Å and 6 Ge at 2.78 Å", "Mn2": "2 Mn at 2.57 Å, 6 Ge at 2.63 Å and 6 Fe at 2.86 Å", "Fe1": "8 Fe (2 at 2.57 and 6 at 2.58 Å) and 6 Ge at 2.78 Å", "Fe2": "8 Fe (2 at 2.57 and 6 at 2.82 Å) and 6 Ge at 2.63 Å", "Fe3": "5 Ge at 2.38 to 2.67 Å, 4 Fe (2 at 2.58 and 2 at 2.82 Å) and 2 Mn at 2.61 and 2.86 Å", "Ge": "9 Fe at 2.38 to 2.78 Å and 2 Mn at 2.63 and 2.78 Å"}, "shortest_distances_of_other_pairs_Å": {"Ge–Ge": 3.27}, "lowest_mixture_of_other_formulas": [{"formula": "Fe3Ge", "space_group": "Pm-3m", "share_of_atoms": 0.593, "formation_energy_eV_per_atom": -0.075, "structure_is_from": "the Materials Project"}, {"formula": "MnFeGe", "space_group": "Pnma", "share_of_atoms": 0.333, "formation_energy_eV_per_atom": -0.157, "structure_is_by_analogy": true}, {"formula": "Ge", "share_of_atoms": 0.074}], "energy_above_that_mixture_meV_per_atom": 106}, "structure": {"cell": {"a": 7.124, "c": 5.147}, "sites": [["Mn", "1a", 0, 0, 0], ["Mn", "1b", 0, 0, 0.5], ["Fe", "2c", "1/3", "2/3", 0], ["Fe", "2d", "1/3", "2/3", 0.5], ["Fe", "6k", 0.3371, 0, 0.1997], ["Ge", "6k", 0.3334, 0, 0.7191]], "relaxed_in": "r²SCAN", "before_relaxation": {"source": "a calculated one from the Alexandria database", "space_group": "P-31m", "cell": {"a": 7.063, "c": 5.005}, "sites": [["Mn", "1a", 0, 0, 0], ["Mn", "1b", 0, 0, 0.5], ["Fe", "2c", "1/3", "2/3", 0], ["Fe", "2d", "1/3", "2/3", 0.5], ["Fe", "6k", 0.339, 0, 0.1916], ["Ge", "6k", 0.3281, 0, 0.7023]]}}, "notes_on_the_results": {"notes": ["The magnetic order is undecided, since the runs disagree on how the lowest states rank."]}, "run_times": {"relaxation_and_ground_state": ["The learned potential PET-OMat, first guess at the structure, which DFT may not use (18 atoms): 12 s on 4 vCPUs (Intel Xeon).", "r²SCAN single point, 31 runs (18 atoms, spin-polarised): from 17 s (80 k-points) to 6.7 min (288 k-points, light settings) on 4 vCPUs, summing to 48 min.", "r²SCAN single point, 24 runs (spin-polarised): from 14 s (18 atoms, 162 k-points, light settings) to 94 s (36 atoms, 245 k-points) on 16 vCPUs, summing to 14 min.", "r²SCAN single point, 7 runs (spin-polarised): from 4 s (18 atoms, 490 k-points) to 5 s (18 atoms, 288 k-points, light settings) on one H100 GPU, summing to 29 s.", "r²SCAN relaxation (18 atoms, 162 k-points, spin-polarised, 7 steps): 5 s on one H100 GPU.", "r²SCAN relaxation, 4 runs (spin-polarised): from 28 s (18 atoms, 162 k-points, 6 steps) to 94 s (18 atoms, 150 k-points, 9 steps) on 16 vCPUs, summing to 4.8 min.", "r²SCAN single point, 3 runs (18 atoms, 288 k-points, spin-polarised, light settings): 2.3 to 4.8 min each on 4 vCPUs, summing to 10 min.", "r²SCAN single point, 3 runs (18 atoms, spin-polarised, light settings): from 43 s to 52 s (both of those: 288 k-points) on 16 vCPUs, summing to 2.4 min.", "r²SCAN single point with band energies (18 atoms, 490 k-points, bands at 144 k-points, spin-polarised): 69 s on 16 vCPUs (AMD EPYC).", "Together these used 9.8 vCPU-hours and 34 s of an H100."]}}